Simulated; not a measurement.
{"formula": "Rb3Hg2Br5Cl2", "space_group": "I4/mmm", "property": "electric field gradients and quadrupole couplings", "method": {"name": "r²SCAN+rVV10", "program": "dft", "known_error": "These runs use's own PAW data, which differ from the ground state's."}, "notes": ["The gradients are for atoms at rest. Vzz is the tensor's principal value of largest size. A coupling is the size of eQVzz/h, for the isotope's tabulated quadrupole moment Q (Stone, IAEA, INDC(NDS)-0833, 2021). A site's number counts its element's sites in the structure's order.", "Spin–orbit coupling is left out, which can move the gradients at and beside Hg. In our tests it moved some heavy elements' by next to nothing, and Bi's in Bi₂Se₃ by over half.", "We haven't compared a gradient at Hg with measurement, so the known error doesn't cover it."], "caution": "The crystal's structure or ground state is in some doubt; see the notes after the results.", "values": {"sites": {"Rb1": {"Vzz_1e21_V_per_m2": 0.62, "asymmetry": 0.0, "isotope": "87Rb", "quadrupole_coupling_size_MHz": 2.01, "highest_NQR_line_MHz": 1.0}, "Rb2": {"Vzz_1e21_V_per_m2": -2.32, "asymmetry": 0.0, "isotope": "87Rb", "quadrupole_coupling_size_MHz": 7.5, "highest_NQR_line_MHz": 3.75}, "Hg": {"Vzz_1e21_V_per_m2": -7.2, "asymmetry": 0.0, "Vzz_axis": "along c (along its bonds to Br and Cl)", "isotope": "201Hg", "quadrupole_coupling_size_MHz": 67.4, "highest_NQR_line_MHz": 33.7}, "Br1": {"Vzz_1e21_V_per_m2": 34.8, "asymmetry": 0.0, "isotope": "79Br", "quadrupole_coupling_size_MHz": 260, "highest_NQR_line_MHz": 130}, "Br2": {"Vzz_1e21_V_per_m2": 30.7, "asymmetry": 0.08, "isotope": "79Br", "quadrupole_coupling_size_MHz": 229, "highest_NQR_line_MHz": 115}, "Cl": {"Vzz_1e21_V_per_m2": 11.9, "asymmetry": 0.0, "isotope": "35Cl", "quadrupole_coupling_size_MHz": 23.5, "highest_NQR_line_MHz": 11.7}}}, "structure": {"cell": {"a": 5.535, "c": 26.81}, "sites": [["Rb", "2a", 0, 0, 0], ["Rb", "4e", 0, 0, 0.1799], ["Hg", "4e", 0, 0, 0.395], ["Br", "2b", 0, 0, 0.5], ["Br", "8g", 0, 0.5, 0.0968], ["Cl", "4e", 0, 0, 0.2989]], "relaxed_in": "r²SCAN+rVV10", "starting_structure": "a calculated one from the Alexandria database"}, "ground_state": {"method": "r²SCAN+rVV10", "program": "dft", "energy_above_hull_meV_per_atom": 55, "magnetic_order": "none"}, "notes_on_the_results": {"notes": ["The remaining notes are on the crystal's structure and ground state.", "In r²SCAN+rVV10, a gap as narrow as this crystal's is often half the real one, or less."]}, "run_times": {"this_property": ["r²SCAN+rVV10 single point with electric field gradients (12 atoms, 100 k-points): 30 s on 4 vCPUs (Intel Xeon)."]}}